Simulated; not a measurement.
{"formula": "Al2O3", "crystal": "Al2O3", "space_group": "R-3c", "property": "how much a point defect lowers the lattice thermal conductivity", "of": {"defect": "S on O's site", "site": "18e (0.3063, 0, 0.25)", "charge": 0, "unpaired_electrons": 0, "guest's_distance_from_that_site_in_r²SCAN_Å": 0.12, "masses_amu": {"S": 32.1, "O": 16.0}, "1e20_per_cm3_as_percent_of_the_atoms": 0.085}, "series": ["Defects on O's site in Al2O3, at a charge of 0, as scatterers of heat", "S on O's site in Al2O3, at each charge, as a scatterer of heat", "S on O's site in different crystals, at a charge of 0, as a scatterer of heat"], "method": {"programs": "VASP 6.6.1 for the forces, phono3py 4.13 for three-phonon scattering and the Boltzmann equation, FourPhonon 1.3 for four-phonon scattering, and our own scripts for the sum over the three lowest branches, isotope scattering (by Tamura's formula), relaxations, force constants and T-matrix", "steps": ["The defect's spin and starting structure were taken from a separate search of ours in VASP, among several structures. By that search's energies in r²SCAN, set against HSE06's band edges, this is its stable charge for Fermi levels from 2.03 to 8.11 eV above the valence-band top, in a gap of 8.11 eV.", "It was relaxed in r²SCAN in supercells of 80 and 160 sites, and from r²SCAN's structure in HSE06 and in PBEsol in 80, each at that method's own lattice constants. Its distances and stretching constants are given for the large supercell in r²SCAN, and for the small one in the other two.", "In each of those, force constants were calculated for the guest and its first neighbours, and for any far-moved or spin-bearing atoms and their neighbours, by moves of ±0.02 Å, with symmetry used for equivalent atoms. In r²SCAN's small supercell that was done for the nearest 17 atoms, out to about the second neighbours, and every method takes the outer ones' part from there. HSE06 and PBEsol take the change from the small supercell to the large one from r²SCAN. Further out, to about 8 Å, the change in the force constants comes from the defect's strain and the pure crystal's third-order constants.", "Each phonon's rate of scattering is the T-matrix's, which holds to all orders for one defect in an endless crystal (after Mingo and others, 2010). It's averaged over the defect's orientations, multiplied by the concentration, and added to the phonon's other rates. A rate that is given for a frequency is a weighted mean over the phonons within about 12% of it, each scaled to it as the fourth power (or within about 20% and as the square, for the pure crystal's). So near a sharp resonance it can be far from the rate at that very frequency. Mass and bonds interfere, so their separate parts don't add up to the whole. A resonance here is a frequency at which one scattering channel's phase shift rises through an odd multiple of π/2, where that channel scatters as strongly as it can. It may be sharp or very broad, and is counted only if the shift goes on by at least 0.1π before it falls back. The shifts are found with the crystal's spectrum smoothed over about 0.2% of its highest frequency, so a resonance that needs a sharper feature of that spectrum, such as a flat band's edge, isn't counted. In 200 tests on coarser grids of frequencies and wavevectors, 96% gave the same result within 3%. In the others the lowest resonance moved by up to 60%, or was found on only one grid.", "The pure crystal was relaxed in each method, at 0 K and with no thermal expansion. HSE06's was relaxed in r²SCAN with the hybrid's change in the forces and stress added, as found in a supercell of 80 atoms.", "Its harmonic force constants come from moving each atom by ±0.02 Å, in r²SCAN in a supercell of 160 atoms. HSE06's and PBEsol's are those, plus the method's own difference from r²SCAN in 80 atoms. Each supercell has one k-point, away from Γ, and a cutoff of 420 eV. The dipoles' long-range part has VASP's Born charges in PBEsol, and the electronic permittivity in r²SCAN from our DFT code. It's multiplied by 1.01 in HSE06 and 0.92 in PBEsol, as fitted to their distant force constants.", "Its third- and fourth-order constants were fitted to the forces in small, randomly shaken supercells, in r²SCAN and in PBEsol. HSE06 has no fit of its own. It takes r²SCAN's, with the third order multiplied by 0.99, the ratio of the two methods' cubic forces in one shaken supercell.", "The conductivity is the lattice's alone, with three-phonon, four-phonon and natural isotope scattering, and is a mean over directions unless one is named. Relaxation times were summed over a mesh of 2,535 wavevectors, except in the three lowest branches, which our own script summed over 6,000 distinct ones that crowd towards Γ. There the three- and four-phonon rates are interpolated, with the three-phonon ones near Γ calculated on meshes two and four times as fine. For longer waves than were calculated, both are taken to fall as the square of the frequency. What the full solution of the Boltzmann equation adds to the relaxation times' result was taken from a mesh of 441 wavevectors, and the tunnelling between branches was added."], "known_error": "This method missed our pass mark against measurements at 300 K. For 11 impurities that give few free carriers, r²SCAN's added thermal resistivity is typically off by a factor of 1.6, either way, where the mark was 1.5. The worst three are off by 2.5 to 3, and the conductivity itself typically by 22%. Of 21 pairs of their samples that differ clearly, 15 are in the right order. A twelfth impurity gave no result. No oxide is in that check. The change in the force constants is cut off beyond the nearest atoms, in every method alike. Against r²SCAN's own forces for a frozen sound wave, on ten dopants, that put the bonds' part of the scattering off by about 10% in the middle of the acoustic band, and by a typical factor of 1.5 (2.7 at worst) at the lowest frequencies tested, either way. Against published calculations of 12 defects, r²SCAN's added resistivity is within 40% for nine. For three shallow dopants it's about two to four times smaller than theirs, which we haven't explained."}, "results": {"r²SCAN": {"mean_conductivity_at_300_K_W_per_m_K": {"pure": 38.8, "1e17 per cm³": 38.8, "1e18 per cm³": 38.8, "1e19 per cm³": 38.0, "1e20 per cm³": 33.1, "1e21 per cm³": 20.6}, "defects_per_cm3_that_lower_it_by": {"a tenth": 5.9e+19, "half": "over 1e21"}, "with_1e20_defects_per_cm3": {"fall_at_300_K_percent": 15, "added_thermal_resistivity_at_300_K_m_K_per_kW": 4.5, "conductivity_at_300_K_with_part_of_the_scattering_W_per_m_K": {"the change of mass alone": 37.7, "the change of the bonds alone": 33.7}, "other_conductivities_W_per_m_K": {"across c, at 300 K": {"pure": 38.9, "with_defects": 33.2}, "along c, at 300 K": {"pure": 38.7, "with_defects": 32.8}, "at 200 K": {"pure": 76.0, "with_defects": 58.8}, "at 400 K": {"pure": 26.5, "with_defects": 23.7}, "at 600 K": {"pure": 16.7, "with_defects": 15.6}, "with boundaries that limit free paths to 20 nm, at 300 K": {"pure": 13.3, "with_defects": 11.4}, "with boundaries that limit free paths to 100 nm, at 300 K": {"pure": 22.5, "with_defects": 18.5}, "with boundaries that limit free paths to 1000 nm, at 300 K": {"pure": 32.2, "with_defects": 26.7}}, "below_which_half_of_the_heat_is_carried_by_relaxation_times_at_300_K": {"frequency_THz": {"pure": 5.1}, "free_path_nm": {"pure": 53}}, "mean_scattering_rates_of_phonons_at_300_K_per_ns": {"2 THz": {"by_the_defects": 0.31, "by_their_mass_alone": 0.025, "by_their_bonds_alone": 0.28, "in_the_pure_crystal": 33}, "3 THz": {"by_the_defects": 1.8, "by_their_mass_alone": 0.14, "by_their_bonds_alone": 1.6, "in_the_pure_crystal": 75}, "4 THz": {"by_the_defects": 6.9, "by_their_mass_alone": 0.48, "by_their_bonds_alone": 5.7, "in_the_pure_crystal": 130}, "6 THz": {"by_the_defects": 120, "by_their_mass_alone": 3.7, "by_their_bonds_alone": 85, "in_the_pure_crystal": 260}, "8 THz": {"by_the_defects": 150, "by_their_mass_alone": 14, "by_their_bonds_alone": 130, "in_the_pure_crystal": 360}, "12 THz": {"by_the_defects": 160, "by_their_mass_alone": 27, "by_their_bonds_alone": 160, "in_the_pure_crystal": 350}}}, "lowest_resonance": {"frequency_THz": 6.2}, "the_guest's_neighbours": [{"to": "2 Al", "distance_Å": 2.09, "stretching_constant_eV_per_Å2": 16.3}, {"to": "2 Al", "distance_Å": 2.18, "stretching_constant_eV_per_Å2": 10.7}], "O's_neighbours_in_the_pure_crystal": [{"to": "2 Al", "distance_Å": 1.85, "stretching_constant_eV_per_Å2": 6.7}, {"to": "2 Al", "distance_Å": 1.97, "stretching_constant_eV_per_Å2": 1.5}], "principal_stiffnesses_against_moving_that_atom_alone_eV_per_Å2": {"S": [13.1, 30.1, 41.0], "O in the pure crystal": [12.8, 19.9, 25.5]}}, "HSE06": {"mean_conductivity_at_300_K_W_per_m_K": {"pure": 36.7, "1e17 per cm³": 36.7, "1e18 per cm³": 36.6, "1e19 per cm³": 36.0, "1e20 per cm³": 31.4, "1e21 per cm³": 19.7}, "defects_per_cm3_that_lower_it_by": {"a tenth": 6.2e+19, "half": "over 1e21"}, "with_1e20_defects_per_cm3": {"fall_at_300_K_percent": 14, "added_thermal_resistivity_at_300_K_m_K_per_kW": 4.6, "conductivity_at_300_K_with_part_of_the_scattering_W_per_m_K": {"the change of mass alone": 35.7, "the change of the bonds alone": 32.0}, "other_conductivities_W_per_m_K": {"across c, at 300 K": {"pure": 36.7, "with_defects": 31.5}, "along c, at 300 K": {"pure": 36.6, "with_defects": 31.2}, "at 200 K": {"pure": 71.3, "with_defects": 55.5}, "at 400 K": {"pure": 25.2, "with_defects": 22.6}, "at 600 K": {"pure": 15.9, "with_defects": 14.9}, "with boundaries that limit free paths to 20 nm, at 300 K": {"pure": 12.9, "with_defects": 11.1}, "with boundaries that limit free paths to 100 nm, at 300 K": {"pure": 21.5, "with_defects": 17.8}, "with boundaries that limit free paths to 1000 nm, at 300 K": {"pure": 30.5, "with_defects": 25.5}}, "below_which_half_of_the_heat_is_carried_by_relaxation_times_at_300_K": {"frequency_THz": {"pure": 5.1}, "free_path_nm": {"pure": 51}}, "mean_scattering_rates_of_phonons_at_300_K_per_ns": {"2 THz": {"by_the_defects": 0.34, "by_their_mass_alone": 0.026, "by_their_bonds_alone": 0.31, "in_the_pure_crystal": 35}, "3 THz": {"by_the_defects": 1.9, "by_their_mass_alone": 0.14, "by_their_bonds_alone": 1.7, "in_the_pure_crystal": 80}, "4 THz": {"by_the_defects": 7.6, "by_their_mass_alone": 0.5, "by_their_bonds_alone": 6.3, "in_the_pure_crystal": 140}, "6 THz": {"by_the_defects": 140, "by_their_mass_alone": 3.9, "by_their_bonds_alone": 97, "in_the_pure_crystal": 280}, "8 THz": {"by_the_defects": 150, "by_their_mass_alone": 14, "by_their_bonds_alone": 130, "in_the_pure_crystal": 380}, "12 THz": {"by_the_defects": 160, "by_their_mass_alone": 27, "by_their_bonds_alone": 170, "in_the_pure_crystal": 380}}}, "lowest_resonance": {"frequency_THz": 6.1}, "the_guest's_neighbours": [{"to": "2 Al", "distance_Å": 2.09, "stretching_constant_eV_per_Å2": 16.3}, {"to": "2 Al", "distance_Å": 2.17, "stretching_constant_eV_per_Å2": 10.7}], "O's_neighbours_in_the_pure_crystal": [{"to": "2 Al", "distance_Å": 1.85, "stretching_constant_eV_per_Å2": 6.4}, {"to": "2 Al", "distance_Å": 1.97, "stretching_constant_eV_per_Å2": 1.4}], "principal_stiffnesses_against_moving_that_atom_alone_eV_per_Å2": {"S": [13.0, 29.6, 40.4], "O in the pure crystal": [12.7, 19.8, 25.4]}}, "PBEsol": {"mean_conductivity_at_300_K_W_per_m_K": {"pure": 35.9, "1e17 per cm³": 35.9, "1e18 per cm³": 35.8, "1e19 per cm³": 35.2, "1e20 per cm³": 30.7, "1e21 per cm³": 19.2}, "defects_per_cm3_that_lower_it_by": {"a tenth": 6.2e+19, "half": "over 1e21"}, "with_1e20_defects_per_cm3": {"fall_at_300_K_percent": 14, "added_thermal_resistivity_at_300_K_m_K_per_kW": 4.7, "conductivity_at_300_K_with_part_of_the_scattering_W_per_m_K": {"the change of mass alone": 34.9, "the change of the bonds alone": 31.4}, "other_conductivities_W_per_m_K": {"across c, at 300 K": {"pure": 36.1, "with_defects": 31.0}, "along c, at 300 K": {"pure": 35.5, "with_defects": 30.2}, "at 200 K": {"pure": 69.5, "with_defects": 54.1}, "at 400 K": {"pure": 24.7, "with_defects": 22.1}, "at 600 K": {"pure": 15.6, "with_defects": 14.6}, "with boundaries that limit free paths to 20 nm, at 300 K": {"pure": 12.7, "with_defects": 10.9}, "with boundaries that limit free paths to 100 nm, at 300 K": {"pure": 21.2, "with_defects": 17.6}, "with boundaries that limit free paths to 1000 nm, at 300 K": {"pure": 29.9, "with_defects": 25.0}}, "below_which_half_of_the_heat_is_carried_by_relaxation_times_at_300_K": {"frequency_THz": {"pure": 5.0}, "free_path_nm": {"pure": 49}}, "mean_scattering_rates_of_phonons_at_300_K_per_ns": {"2 THz": {"by_the_defects": 0.33, "by_their_mass_alone": 0.029, "by_their_bonds_alone": 0.3, "in_the_pure_crystal": 36}, "3 THz": {"by_the_defects": 2.0, "by_their_mass_alone": 0.16, "by_their_bonds_alone": 1.7, "in_the_pure_crystal": 81}, "4 THz": {"by_the_defects": 8.0, "by_their_mass_alone": 0.57, "by_their_bonds_alone": 6.2, "in_the_pure_crystal": 140}, "6 THz": {"by_the_defects": 130, "by_their_mass_alone": 5.0, "by_their_bonds_alone": 93, "in_the_pure_crystal": 280}, "8 THz": {"by_the_defects": 150, "by_their_mass_alone": 16, "by_their_bonds_alone": 130, "in_the_pure_crystal": 360}, "12 THz": {"by_the_defects": 160, "by_their_mass_alone": 27, "by_their_bonds_alone": 160, "in_the_pure_crystal": 380}}}, "lowest_resonance": {"frequency_THz": 5.9}, "the_guest's_neighbours": [{"to": "2 Al", "distance_Å": 2.09, "stretching_constant_eV_per_Å2": 15.7}, {"to": "2 Al", "distance_Å": 2.18, "stretching_constant_eV_per_Å2": 10.3}], "O's_neighbours_in_the_pure_crystal": [{"to": "2 Al", "distance_Å": 1.86, "stretching_constant_eV_per_Å2": 6.4}, {"to": "2 Al", "distance_Å": 1.97, "stretching_constant_eV_per_Å2": 1.6}], "principal_stiffnesses_against_moving_that_atom_alone_eV_per_Å2": {"S": [11.8, 27.8, 38.3], "O in the pure crystal": [11.6, 18.5, 23.9]}}}, "agreement": "At 300 K, 1e20 of these defects per cm³ lower the mean conductivity by 15% in r²SCAN, 14% in HSE06 and 14% in PBEsol. So the methods agree closely on the added resistivity, whose largest value is 1.04 times the smallest. Beside that of the O that it replaces, the guest's mean stiffness is 45% higher in r²SCAN, 43% higher in HSE06 and 44% higher in PBEsol. In every method the change of the bonds alone scatters more than that of mass. The lowest resonance is at 6.2 THz in r²SCAN, 6.1 THz in HSE06 and 5.9 THz in PBEsol.", "structure": {"host": {"cell_in_Å": {"r²SCAN": {"a": 4.754, "c": 12.98}, "HSE06": {"a": 4.751, "c": 12.973}, "PBEsol": {"a": 4.773, "c": 13.008}}, "sites_in_r²SCAN": [["Al", "12c", 0.0, 0.0, 0.1482], ["O", "18e", 0.3063, 0.0, 0.25]], "starting_structure": "a measured one from the Crystallography Open Database"}, "the_guest's_place_in_r²SCAN_as_fractions_of_the_cell": [0.332, 0.0, 0.25], "nearby_atoms_in_r²SCAN_in_Å_from_the_guest_with_x_along_a_and_y_in_the_plane_of_a_and_b": [["S", 0.0, 0.0, 0.0], ["Al", 0.96, 1.59, -0.96], ["Al", 0.96, -1.59, 0.96], ["Al", -1.65, 0.05, -1.42], ["Al", -1.65, -0.05, 1.42], ["O", -2.36, 1.28, -0.01], ["O", -2.36, -1.28, 0.01], ["O", -0.65, 1.42, -2.24], ["O", -0.65, -1.42, 2.24], ["O", 1.59, 0.17, -2.23], ["O", 1.59, -0.17, 2.23], ["O", -0.88, -1.49, -2.2], ["O", -0.88, 1.49, 2.2], ["O", 2.53, -1.3, 0.04], ["O", 2.53, 1.3, -0.04], ["O", 0.08, 2.92, -0.03], ["O", 0.08, -2.92, 0.03]]}, "notes": {"on all the methods": ["These values are for this defect alone, spread at random, with no clusters or precipitates. The higher concentrations may be far more than the crystal can dissolve.", "Spin–orbit coupling is left out.", "In r²SCAN, the added resistivity at 1e20 per cm³ changes by 0.3% without the finest mesh of wavevectors, by relaxation times, and by 4.6% if the second neighbours' own force constants come from the strain alone.", "One of the pure crystal's shear moduli can be found from its long waves in two ways, which elasticity requires to agree. As speeds of sound, they differ by 7% in r²SCAN, probably from errors in the supercell's most distant force constants. ", "The pure crystal's own force constants and scattering rates were calculated once beforehand, in 304 core-hours, which the runs below leave out."]}, "run_times": ["r²SCAN relaxation in VASP, 2 runs (80 to 160 atoms): 339 to 984 s each on 16 vCPUs (AMD EPYC).", "r²SCAN force constants in VASP, 3 runs (80 to 160 atoms): 949 to 2,123 s each on 16 vCPUs (AMD EPYC).", "the change in the force constants, and the supercell's stability, 4 runs: 2 s each on 4 vCPUs (AMD EPYC).", "the T-matrix, and the Boltzmann equation in phono3py, 3 runs: 164 to 179 s each on 16 vCPUs (AMD EPYC, Intel Xeon).", "the scattering's phase shifts, for any resonances, 3 runs: 64 to 75 s each on 16 vCPUs (AMD EPYC, Intel Xeon).", "HSE06 relaxation in VASP (80 atoms): 453 s on 16 vCPUs (Intel Xeon).", "HSE06 force constants in VASP (80 atoms): 3,883 s on 16 vCPUs (AMD EPYC).", "PBEsol relaxation in VASP (80 atoms): 83 s on 16 vCPUs (AMD EPYC).", "PBEsol force constants in VASP (80 atoms): 234 s on 16 vCPUs (Intel Xeon)."]}